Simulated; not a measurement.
{"formula": "Ba4Se3Cl", "space_group": "I4/mmm", "property": "plasma frequency and Fermi velocity", "method": {"name": "r²SCAN+rVV10", "program": "The DFT code and BoltzTraP2 26.3.1", "known_error": "In our tests on 28 metals, its plasma frequencies missed the measured ones by 13% in the median and were mostly too high, most of all in the magnets Fe and FeSn, at 1.7 and 2.6 times the measured."}, "notes": ["BoltzTraP2 interpolated the bands from 84 irreducible k-points. The sums over the Fermi surface are at 300 K, without spin–orbit coupling. The plasma frequency is Drude's, unscreened. All electrons are taken to have one mean free path λ, which isn't calculated. Correlations that make electrons heavier are left out."], "values": {"plasma_frequency_eV": 2.86, "rms_fermi_velocity_1e5_m_per_s": 6.24, "resistivity_times_mean_free_path_1e-16_ohm_m2": 37.8, "lowest_plasma_frequency_eV": 2.64, "highest_plasma_frequency_eV": 2.97, "resistivity_times_mean_free_path_along_best_axis_1e-16_ohm_m2": 34.8, "resistivity_times_mean_free_path_along_worst_axis_1e-16_ohm_m2": 45.5}, "structure": {"cell": {"a": 6.525, "c": 13.056}, "sites": [["Ba", "4c", 0, 0.5, 0], ["Ba", "4e", 0, 0, 0.2467], ["Se", "2a", 0, 0, 0], ["Se", "4d", 0, 0.5, 0.25], ["Cl", "2b", 0, 0, 0.5]], "relaxed_in": "r²SCAN+rVV10", "starting_structure": "a calculated one from the Alexandria database"}, "ground_state": {"method": "r²SCAN+rVV10", "program": "dft", "energy_above_hull_meV_per_atom": 7, "magnetic_order": "none"}, "notes_on_the_results": {"notes": ["The plasma frequency is 2.97 eV in the ab plane and 2.64 along c, with a root mean square of 2.86. On their own k-mesh, these sums have 0.28 states per eV and atom at the Fermi level.", "The resistivity times λ is 34.8 × 10⁻¹⁶ Ω m² in the ab plane and 45.5 along c, with a harmonic mean of 37.8."]}, "run_times": {"this_property": ["r²SCAN+rVV10 single point with band energies (8 atoms, 144 k-points, bands at 30 k-points): 19 s on 4 vCPUs (Intel Xeon).", "r²SCAN+rVV10 single point with band energies, 2 runs (8 atoms, 144 k-points): 9 s (bands at 84 k-points) and 20 s (bands at 320 k-points) on 16 vCPUs (Intel Xeon).", "BoltzTraP2, band interpolation and Boltzmann transport, 2 runs (8 atoms, 4 bands): 3 s (84 irreducible k-points) and 4 s (30 irreducible k-points) on 4 vCPUs (AMD EPYC).", "Together these used 9.5 vCPU-minutes."]}}